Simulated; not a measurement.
{"formula": "SrCaBi", "space_group": "P4/nmm", "property": "magnetic ground state among collinear orders", "method": {"name": "r²SCAN+rVV10", "program": "dft", "known_error": "On metals with no moment on V to Ni or in an f shell in our tests, it told rightly whether a magnet has a net moment or is an antiferromagnet in 4 of 7, gave moments to 7 of 18 that have no magnetic order, and made weak magnets' moments several times too large. Its competing phases and elements may have used any of our builds. Put on one zero, their energies agreed within 0.13 meV per atom in nine of ten, but about one magnetic run in fifty ended in another state."}, "notes": ["The moments are spins alone, and a site's is that within a sphere whose radius is about 0.4 of its atom's shortest bond.", "The values with spin–orbit coupling rest on a further run, with no atom moved and the spins started along c. All the others leave it out.", "The polarisation is averaged over about 0.1 eV."], "caution": "Some of these results are doubtful; see the notes after them.", "structure": {"origin_choice": 2, "cell": {"a": 4.879, "c": 8.927}, "sites": [["Sr", "2c", 0.25, 0.25, 0.3514], ["Ca", "2a", 0.75, 0.25, 0], ["Bi", "2c", 0.25, 0.25, 0.7398]], "relaxed_in": "r²SCAN+rVV10", "starting_structure": "a calculated one from the Alexandria database"}, "values": {"magnetic_order": "ferromagnetic", "kind_of_order_is_decided_in_this_method": false, "net_moment_μB_per_formula_unit": 0.99, "magnetisation_T": 0.11, "site_moments_μB": {"Sr": 0.12, "Ca": 0.23}, "spin_polarisation_at_fermi_level_percent": 86, "with_spin_orbit": {"sizes_of_spin_moments_μB": {"Ca": 0.23}, "net_spin_moment_μB_per_formula_unit": 0.99}, "without_it_on_the_same_k_points": {"sizes_of_spin_moments_μB": {"Ca": 0.23}, "net_spin_moment_μB_per_formula_unit": 0.99}, "list_of_orders": [{"order": "parallel spins", "energy_meV_per_magnetic_atom": 0}, {"order": "spins opposed in all of the Ca–Ca pairs at 8.92 Å", "energy_meV_per_magnetic_atom": 1.0}, {"order": "no moments", "energy_meV_per_magnetic_atom": 117}]}, "ground_state": {"method": "r²SCAN+rVV10", "program": "dft", "energy_above_hull_meV_per_atom": 66}, "notes_on_the_results": {"notes": ["By their coarse meshes of k-points, the list's energies can be several meV off.", "The crystal lies 66 meV per atom above another structure of this formula, one from our own calculations in space group I4/mmm.", "The magnetic order is undecided, since the lowest states are too close to rank with confidence. One of them has opposed spins and no net moment, and the values are for another. DFT often gives a metal weak moments that the real one lacks, so this one's may not be real.", "No state is clearly lower than this one, of those found from nine collinear starts. The list's distances and energies, per Sr or Ca atom, are from rougher runs with fewer k-points, on the structure relaxed from parallel spins. With the two compared states relaxed and with the full k-points, the best other state lies 0.1 meV per Sr or Ca atom lower. That is so slight that parallel spins are shown by convention."]}}